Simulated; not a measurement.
{"formula": "Sc4HfAg3", "space_group": "P4/mmm", "property": "surface energy and work function", "of": {"face": "(1 0 0)", "terminations": ["HfAg2 (out of HfAg3), with 4 Sc at 1.65 Å beneath it as cut", "Ag (out of HfAg3), with 4 Sc at 1.65 Å beneath it as cut"]}, "method": {"name": "r²SCAN on a slab", "program": "dft", "known_error": "In our r²SCAN tests, work functions were 0.2 eV too low on average and up to 0.7 (37 faces of 16 crystals), and five elements' mean surface energies within 21% of measurement; compounds' are untested."}, "notes": ["The surface stress is rough: in our test on one face of a metal, it went from 0.8 to 1.9 N/m with the mesh and the thickness.", "The cut shares one plane's atoms unevenly between the two sides, and a face that ends in a whole plane can have very different values.", "The slab's two sides differ, so its energy and stress are their means, and any pair of numbers is in the order of the terminations.", "The slab is bare and stoichiometric. A learned potential (PET-OMat) chose its cut and starting positions, from which r²SCAN relaxed it, with its middle held. A reconstruction may have been missed, and no other thickness was tried.", "The values leave out spin–orbit coupling."], "values": {"mean_surface_energy_J_per_m2": 1.45, "work_function_eV": [3.69, 3.54], "mean_tensile_surface_stress_averaged_over_directions_N_per_m": 1.5, "outer_atoms_move_out_from_slab_middle_A": [{"Hf": -0.29, "Ag": -0.03}, {"Ag": -0.06}]}, "structure": {"cell": {"a": 3.295, "c": 15.287}, "sites": [["Sc", "2g", 0, 0, 0.1416], ["Sc", "2g", 0, 0, 0.3819], ["Hf", "1c", 0.5, 0.5, 0], ["Ag", "1d", 0.5, 0.5, 0.5], ["Ag", "2h", 0.5, 0.5, 0.2635]], "relaxed_in": "r²SCAN", "starting_structure": "a calculated one from the Alexandria database", "slab": {"atoms": 32, "thickness_A": 13.2, "surface_cell": {"a": 3.3, "b": 15.29, "gamma": 90.0}}}, "ground_state": {"method": "r²SCAN", "program": "dft", "energy_above_hull_meV_per_atom": 36, "magnetic_order": "none"}, "notes_on_the_results": {"notes": ["The cut breaks 23.8 Sc–Ag (2.95 to 2.98 Å), 7.9 Sc–Hf (3.18 Å), 7.9 Sc–Sc (3.30 Å), 6.0 Ag–Ag (3.30 Å) and 2.0 Hf–Hf (3.30 Å) bonds per nm², for the two new faces together.", "Another cut of this face gives 1.43 J/m², as the mean of its two sides."]}, "run_times": {"this_property": ["The learned potential PET-OMat, first guess at the structure, which DFT may not use (8 atoms): 11 s on 4 vCPUs (AMD EPYC).", "The learned potential PET-OMat, screening and relaxations of candidate slabs, 3 runs (at most 112 atoms): from 68 s (1 face) to 4.0 min (15 faces) on 16 vCPUs (AMD EPYC), summing to 6.3 min.", "r²SCAN relaxation in a fixed cell, 2 runs (8 atoms, 121 k-points, cell with vacuum): 47 s (3 steps) and 59 s (4 steps) on 4 vCPUs (Intel Xeon).", "r²SCAN relaxation in a fixed cell, 4 runs (cell with vacuum): from 97 s (32 atoms, 33 k-points, 5 steps) to 9.4 min (64 atoms, 22 k-points, 8 steps) on 16 vCPUs (Intel Xeon), summing to 17 min.", "r²SCAN single point, 5 runs (8 atoms): from 37 s (289 k-points, cell with vacuum) to 3.2 min (1,428 k-points) on 4 vCPUs (Intel Xeon), summing to 7.5 min.", "r²SCAN single point, 5 runs: from 42 s (16 atoms, 714 k-points) to 6.3 min (64 atoms, 34 k-points, cell with vacuum) on 16 vCPUs, summing to 12 min.", "Together these used 10 vCPU-hours.", "These runs were for 6 cuts of its faces together."]}}